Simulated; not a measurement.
{"material": "amorphous Hf₀.₉Zr₀.₁O₂ on GaN", "family": "amorphous insulators on GaN and silicon carbide", "design": {"channel": "GaN", "host": "Hf", "guest": "Zr", "share": 0.1, "nitrogen": 0}, "what": "band alignment of amorphous Hf₀.₉Zr₀.₁O₂ on GaN(0001)", "method": "The line-up is the mean of 10 stacks in r²SCAN, and the insulator's edges are the median of 6 vibrating cells in dielectric-dependent PBE0. All were quenched with the learned potential PET-MAD. The channel's edges are HSE06's, with spin–orbit coupling. The code is our DFT code, but for the channel's lattice and spin–orbit shift and the permittivity, which are VASP's. The interfaces are abrupt, with no interlayer. A stack has a gap if r²SCAN gives it over 0.3 eV at its one k-point. The others are averaged in, and the barriers are unsound if they are the majority. The optical permittivity is from r²SCAN in VASP.", "check_against_measurements": {"summary": "Barriers for holes were compared with 18 photoemission values from three groups, mostly of simple oxides on GaN. A change of insulator within one group's values was 0.63 eV off, against 1.03 eV for predicting no change, but among the metal oxides alone it was hardly better than predicting no change. Barriers for electrons failed the same check (1.6 eV off, no better than no change), and oxynitrides, the interface's own dipole and the other properties are unchecked.", "properties": {"barrier for holes": {"bar": "missed, with an error in a change of 0.63 eV, where 0.5 was allowed and predicting no change gives 1.03", "least_change_taken_as_resolved": "0.65 eV"}}, "failed": {"barrier for electrons": "an error in a change of 1.63 eV, against a bar of 0.50 and 1.60 for predicting no change"}}, "known_limit": "Against 12 measured cases on GaN and SiC, ten of this method's conduction edges were within about 0.8 eV, as often high as low. MgO's was about 3 eV too low, and that of an oxide of Al and Ti 1.5 eV too high. So a change in the barrier for electrons between insulators was no better than predicting none.", "caveats": ["By our own rule, a cell is partly crystallised if its cations' strongest Bragg peak is over half a perfect crystal's. Glassy ones have 0.15 to 0.4 of it, and some lie between.", "The hybrid's gaps of these glasses can miss those of real films by about 2 eV either way. Silica's is 9.9 eV against a measured 8.9 (Afanas'ev and Stesmans, 2000), and MgO's barriers on GaN are 2.3 eV for holes and 0.1 for electrons, against a measured 1.2 and 2.8 (Supardan and colleagues, 2019)."], "against_photoemission": "This very pair wasn't compared. In the check's HfO₂ on GaN, the barrier for holes is 0.31 eV above the median of 2 series of measurements (whose values span 1.3 eV). This design may miss by another amount.", "percent_of_stacks_with_a_gap": 100.0, "channel_gap_ev": 3.154, "values": {"electron_barrier_ev": 1.902, "hole_barrier_ev": 1.069, "insulator_gap_ev": 6.125, "density_g_cm3": 8.398, "optical_permittivity": 4.052}, "standard_errors_of_sampling": {"electron_barrier_ev": 0.075, "hole_barrier_ev": 0.069, "insulator_gap_ev": 0.081, "density_g_cm3": 0.101, "optical_permittivity": 0.05}, "partly_crystallised_but_counted_with_the_rest": {"stacks": "1 of 10", "cells_of_the_glass": "0 of 6"}, "definitions": "The barrier for holes is the channel's valence edge less the insulator's, and that for electrons is the insulator's conduction edge less the channel's. By our own rule, the glass's valence edge passes over one filled level for every 20 anions, which in oxides usually puts it 0.2 to 0.7 eV under the highest, and with nitrogen can put it further. Its conduction edge passes over up to as many empty levels that are spread over fewer than ten atoms.", "run_times": ["r²SCAN and HSE06 on the channel's crystal in our DFT code (4 atoms): 11 s on 16 vCPUs (Intel Xeon).", "melt, quench and vibrations of the glass with PET-MAD, 6 runs (99 atoms): 1,699 to 2,197 s each on 4 vCPUs (AMD EPYC).", "r²SCAN relaxation of the glass in our DFT code, 6 runs (99 atoms): 256 to 1,039 s each on 16 vCPUs (AMD EPYC, Intel Xeon).", "levels of the glass in our DFT code, once with HSE06 and twice with dielectric-dependent PBE0, 6 runs (99 atoms): 452 to 1,726 s each on 16 vCPUs (AMD EPYC, Intel Xeon).", "melt and quench of the insulator on the channel with PET-MAD, 10 runs (282 atoms): 1,193 to 2,092 s each on 16 vCPUs (AMD EPYC).", "r²SCAN relaxation of the stack in our DFT code, 10 runs (372 atoms): 417 to 1,278 s each on 16 vCPUs (AMD EPYC, Intel Xeon)."]}